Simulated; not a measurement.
{"formula": "HfPdZn", "space_group": "P-62m", "property": "relaxed structure and formation energy", "method": {"name": "r²SCAN", "program": "dft", "known_error": "On alloys and other crystals with few anions or none in our tests, it missed measured formation enthalpies by 0.05 eV per atom and volumes by 1.5% on average. Its competing phases and elements may have used any of our builds. Put on one zero, their energies agreed within 0.13 meV per atom in nine of ten, but about one magnetic run in fifty ended in another state."}, "notes": ["A learned potential took the relaxation's first steps, and DFT finished it. No distortion of lower symmetry was looked for, except any that an order of spins or orbitals brings, so the crystal may be unstable against one.", "The values with spin–orbit coupling rest on a further run, with no atom moved. All the others leave it out.", "The hull is built from a list of measured and predicted phases of these elements, in the same method. Most of those were relaxed by a learned potential and then loosely by DFT, which in a few left the potential's cell as it was.", "In our tests the cohesive energies of 22 transition metals missed by 0.4 eV per atom on average, and a compound carries its elements' errors in proportion.", "The states at the Fermi level are averaged over about 0.1 eV.", "A label such as Pd1 counts that element's sites, in the structure's order.", "The formation energy is relative to hcp Hf, fcc Pd (ferromagnetic in r²SCAN, unlike the real metal; the moments lower that metal by about 10 meV per Pd atom) and hcp Zn."], "structure": {"cell": {"a": 7.191, "c": 3.386}, "sites": [["Hf", "3f", 0.3951, 0, 0], ["Pd", "1a", 0, 0, 0], ["Pd", "2d", "1/3", "2/3", 0.5], ["Zn", "3g", 0.7285, 0, 0.5]], "relaxed_in": "r²SCAN", "before_relaxation": {"source": "a calculated one from the Open Quantum Materials Database", "space_group": "P-62m", "cell": {"a": 7.236, "c": 3.406}, "sites": [["Hf", "3f", 0.3944, 0, 0], ["Pd", "1a", 0, 0, 0], ["Pd", "2d", "1/3", "2/3", 0.5], ["Zn", "3g", 0.728, 0, 0.5]]}}, "values": {"formation_energy_eV_per_atom": -0.566, "energy_above_hull_meV_per_atom": 17, "cohesive_energy_eV_per_atom": 4.54, "band_gap_eV": 0.0, "states_at_fermi_level_per_eV_per_atom": 0.54, "unenhanced_sommerfeld_coefficient_mJ_per_K2_per_mol_of_atoms": 1.28, "density_g_per_cm3": 11.51, "volume_Å3_per_atom": 16.85, "magnetic_order": "none", "formation_energy_with_spin_orbit_eV_per_atom": -0.566, "band_gap_with_spin_orbit_eV": 0.0, "states_at_fermi_level_with_spin_orbit_per_eV_per_atom": 0.53, "dimensions_of_bonding": 3, "is_polar": false, "nearest_neighbours_Å": {"Pd–Zn": 2.58, "Hf–Pd": 2.78}, "neighbours": {"Hf": "5 Pd (4 at 2.78 and 1 at 2.84 Å), 6 Zn (2 at 2.93 and 4 at 3.03 Å) and 2 Hf at 3.39 Å", "Pd1": "6 Zn at 2.58 Å and 3 Hf at 2.84 Å", "Pd2": "3 Zn at 2.65 Å and 6 Hf at 2.78 Å", "Zn": "4 Pd (2 at 2.58 and 2 at 2.65 Å) and 6 Hf (2 at 2.93 and 4 at 3.03 Å)"}, "shortest_distances_of_other_pairs_Å": {"Zn–Zn": 3.38, "Pd–Pd": 3.39}, "lowest_mixture_of_other_formulas": [{"formula": "Hf2Pd3Zn", "space_group": "P4mm", "share_of_atoms": 0.667, "formation_energy_eV_per_atom": -0.731, "structure_is_from": "OQMD"}, {"formula": "HfZn2", "space_group": "Fd-3m", "share_of_atoms": 0.333, "formation_energy_eV_per_atom": -0.288, "structure_is_from": "the Materials Project"}], "energy_above_that_mixture_meV_per_atom": 17}, "notes_on_the_results": {"notes": ["Another structure of this formula, one from OQMD in space group Cmcm, lies 17 meV per atom below the crystal. That structure has a formation energy of −0.584 eV per atom and 16.9 Å³ per atom, and is listed with 6 atoms in its primitive cell. On its own mesh of k-points, that structure's gap is zero in r²SCAN.", "No lower state came from starting with parallel or opposed spins."]}, "run_times": {"relaxation_and_ground_state": ["The learned potential PET-MAD, first guess at the structure, which DFT may not use (9 atoms): 16 s on 4 vCPUs (AMD EPYC).", "r²SCAN single point, 11 runs: from 10 s (9 atoms, 275 k-points, light settings) to 37 s (18 atoms, 150 k-points, spin-polarised, light settings) on 4 vCPUs (AMD EPYC), summing to 3.2 min.", "r²SCAN single point, 3 runs (18 atoms, spin-polarised, light settings): from 30 s to 41 s (both of those: 198 k-points) on 16 vCPUs (AMD EPYC), summing to 1.8 min.", "r²SCAN relaxation (9 atoms, 300 k-points, 6 steps): 28 s on 4 vCPUs (AMD EPYC).", "r²SCAN single point with band energies (9 atoms, 432 k-points, bands at 140 k-points): 16 s on 16 vCPUs (AMD EPYC).", "r²SCAN single point with density of states (9 atoms, 144 k-points, 1,152-point k-mesh for the density of states): 21 s on 4 vCPUs (AMD EPYC).", "r²SCAN+SOC single point with density of states (9 atoms, 144 k-points, 1,152-point k-mesh for the density of states): 29 s on 16 vCPUs (AMD EPYC).", "Together these used 58 vCPU-minutes."]}}